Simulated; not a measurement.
{"formula": "SrCa2(TeO3)3", "space_group": "P2_1", "property": "spin–orbit splittings at the band edges", "method": {"name": "r²SCAN with spin–orbit coupling", "program": "dft", "known_error": "In our tests on 11 semiconductors with no atom heavier than tellurium, r²SCAN's split-off energies were typically 5% under the measured ones (in Carrier and Wei, arXiv:cond-mat/0403409), while its gaps are usually too narrow, and its spin splittings have had only one test against measurement (Sakano et al., arXiv:1205.3005)."}, "notes": ["The bands, and so the gap, were made self-consistent with spin–orbit coupling, with no atom moved.", "Coordinates of k are in the reciprocal axes of the conventional cell.", "The remaining notes are on the crystal's structure and ground state.", "The gap in r²SCAN is typically 20 to 30% too narrow, by our tests."], "structure": {"cell": {"a": 8.726, "b": 5.718, "c": 11.349, "beta": 109.95}, "sites": [["Sr", "2a", 0.0057, 0, 0.1392], ["Ca", "2a", 0.0205, 0.9427, 0.6155], ["Ca", "2a", 0.302, 0.9937, 0.9482], ["Te", "2a", 0.2585, 0.4967, 0.1712], ["Te", "2a", 0.3072, 0.9174, 0.4798], ["Te", "2a", 0.3325, 0.4389, 0.7534], ["O", "2a", 0.0773, 0.4323, 0.2172], ["O", "2a", 0.1598, 0.1483, 0.4845], ["O", "2a", 0.1629, 0.2394, 0.7538], ["O", "2a", 0.1714, 0.7312, 0.0522], ["O", "2a", 0.1819, 0.6822, 0.5158], ["O", "2a", 0.2038, 0.2553, 0.0514], ["O", "2a", 0.2358, 0.7094, 0.7911], ["O", "2a", 0.2655, 0.8826, 0.3095], ["O", "2a", 0.4633, 0.3389, 0.9137]], "relaxed_in": "r²SCAN", "starting_structure": "a calculated one from the Materials Project"}, "values": {"r²SCAN_gap_without_the_coupling_eV": 3.78, "r²SCAN_gap_with_the_coupling_eV": 3.77, "valence_top_at": "Γ", "conduction_bottom_at": "near k = (0, 0, 0.25)", "valence_spin_splitting_meV": 0, "valence_spin_splitting_coefficient_α_eV_Å": "under 0.05", "conduction_spin_splitting_meV": 5, "conduction_spin_splitting_coefficient_α_eV_Å": "under 0.05"}, "ground_state": {"method": "r²SCAN", "program": "dft", "energy_above_hull_meV_per_atom": 6, "magnetic_order": "none"}, "notes_on_the_results": {"notes": ["Without the coupling, neither edge is a threefold level that lies clear of the other bands, so no split-off energy is given.", "Spins at the valence edge: the band's two branches lie within 1 meV of each other. Near Γ they have no splitting that is linear in k, or one with a coefficient under 0.05 eV Å. The fit gives about 0.012, which is too small to be resolved here.", "Spins at the conduction edge: the band's two branches lie 4.7 meV apart. The edge lies 0.147 Å⁻¹ from Γ, where time reversal makes them meet, and 2.5 meV lower than the band there. Near Γ they have no splitting that is linear in k, or one with a coefficient under 0.05 eV Å. The fit gives about 0.038, which is too small to be resolved here."]}, "run_times": {"this_property": ["r²SCAN+SOC single point with band energies (30 atoms, 24 k-points, with a search for the band edges over many further k-points): 3.4 min on 16 vCPUs (AMD EPYC)."]}}